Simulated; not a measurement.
{"formula": "Mg4Zn3Ga", "space_group": "R-3m", "property": "electric field gradients and quadrupole couplings", "method": {"name": "r²SCAN", "program": "dft", "known_error": "In our tests on 74 crystals, 83 quadrupole couplings of various elements lay typically 10% from the measured ones, and within 25% four times in five, though small ones can be far off."}, "caution": "Some of these results are doubtful; see the notes after them.", "values": {"sites": null}, "structure": {"cell": {"a": 4.647, "c": 22.696}, "sites": [["Mg", "6c", 0, 0, 0.1244], ["Mg", "6c", 0, 0, 0.3745], ["Zn", "3a", 0, 0, 0], ["Zn", "6c", 0, 0, 0.2513], ["Ga", "3b", 0, 0, 0.5]], "relaxed_in": "r²SCAN", "starting_structure": "a calculated one from the Alexandria database"}, "ground_state": {"method": "r²SCAN", "program": "dft", "energy_above_hull_meV_per_atom": 75, "magnetic_order": "none"}, "notes_on_the_results": {"notes": ["The gradients are for atoms at rest. Vzz is the tensor's principal value of largest size, in 10²¹ V/m², and η its asymmetry. C_Q is the size of eQVzz/h, for ⁶⁹Ga, which has spin 3/2 and Q = +171 mb (Stone, IAEA, INDC(NDS)-0833, 2021). A site's number counts its element's sites in the structure's order. None is given as a value, since a gradient at Ga didn't settle.", "The gradient at Ga didn't settle, since its Vzz of about +0.19 changes by 0.09 on a coarser mesh of k-points.", "Vzz at other sites: Mg1 −0.10, Mg2 +0.05, Zn1 −0.25, Zn2 under 0.005 in size.", "At another element's site that isn't called unsure, a coarser mesh of k-points may change the gradient by up to a quarter, or by 0.04 × 10²¹ V/m² where it is small."]}, "run_times": {"this_property": ["r²SCAN single point with electric field gradients (8 atoms, 2,916 k-points): 13 s on 16 vCPUs (AMD EPYC).", "r²SCAN single point with electric field gradients (8 atoms, 1,372 k-points): 20 s on 4 vCPUs (AMD EPYC).", "Together these used 4.8 vCPU-minutes."]}}